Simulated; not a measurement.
{"formula": "Ni2ZrIn", "space_group": "Fm-3m", "property": "surface energy and work function", "of": {"face": "(1 1 1)", "termination": "half a plane of In, with Ni at 0.91 Å beneath it as cut"}, "method": {"name": "r²SCAN on a slab", "program": "dft", "known_error": "In our r²SCAN tests, work functions were 0.2 eV too low on average and up to 0.7 (37 faces of 16 crystals), and five elements' mean surface energies within 21% of measurement; compounds' are untested."}, "notes": ["The slab has no spin, so any moment that Ni would take up at the face is left out.", "The surface stress is rough: in our test on one face of a metal, it went from 0.8 to 1.9 N/m with the mesh and the thickness.", "The cut leaves half of one plane on each side, and a face that ends in a whole plane can have very different values.", "The cut breaks 23.5 Ni–In (2.71 Å), 17.6 Ni–Ni (3.13 Å), 17.6 Zr–In (3.13 Å) and 11.8 Ni–Zr (2.71 Å) bonds per nm², for the two new faces together.", "The slab is bare and stoichiometric. A learned potential (PET-OMat) chose its cut and starting positions, from which r²SCAN relaxed it. A reconstruction may have been missed, and no other thickness was tried."], "structure": {"cell": {"a": 6.269}, "sites": [["Ni", "8c", 0.25, 0.25, 0.25], ["Zr", "4a", 0, 0, 0], ["In", "4b", 0.5, 0.5, 0.5]], "relaxed_in": "r²SCAN", "starting_structure": "a calculated one from the Materials Project", "slab": {"atoms": 32, "thickness_A": 14.5, "surface_cell": {"a": 4.43, "b": 7.68, "gamma": 90.0}}}, "values": {"surface_energy_J_per_m2": 1.89, "work_function_eV": 4.56, "tensile_surface_stress_averaged_over_directions_N_per_m": 2.2, "outer_atoms_move_out_from_slab_middle_A": {"In": -0.08}}, "ground_state": {"method": "r²SCAN", "program": "dft", "energy_above_hull_meV_per_atom": 1, "magnetic_order": "none"}, "notes_on_the_results": {"notes": ["Another cut of this face gives 1.92 J/m², as the mean of its two sides."]}, "run_times": {"this_property": ["The learned potential PET-OMat, first guess at the structure, which DFT may not use (4 atoms): 13 s on 4 vCPUs (Intel Xeon).", "The learned potential PET-OMat, screening and relaxations of candidate slabs, 3 runs (at most 112 atoms): from 19 s (1 face) to 2.1 min (8 faces) on 16 vCPUs, summing to 2.9 min.", "r²SCAN relaxation in a fixed cell, 5 runs (cell with vacuum): from 18 s (16 atoms, 81 k-points, 5 steps) to 89 s (40 atoms, 36 k-points, 5 steps) on 16 vCPUs (AMD EPYC), summing to 3.5 min.", "r²SCAN single point, 6 runs: from 21 s (16 atoms, 169 k-points, cell with vacuum) to 66 s (32 atoms, 104 k-points, cell with vacuum) on 16 vCPUs (AMD EPYC), summing to 4.0 min.", "r²SCAN single point, 4 runs: from 34 s (4 atoms, 3,042 k-points) to 67 s (4 atoms, 3,510 k-points) on 4 vCPUs (AMD EPYC), summing to 3.3 min.", "Together these used 3.0 vCPU-hours.", "These runs were for 5 cuts of its faces together."]}}